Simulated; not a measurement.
{"formula": "Sr2Hf3O8", "space_group": "C2/m", "property": "Seebeck coefficient against doping and temperature", "of": {"carriers": "holes"}, "method": {"name": "Boltzmann equation at a constant relaxation time, on r²SCAN's bands with spin–orbit coupling", "program": "The DFT code and BoltzTraP2 26.3.1"}, "notes": ["BoltzTraP2 interpolated the bands from 277 k-points that symmetry leaves distinct, and misses further points near the edges by about 1 meV.", "Each mass is that of one parabolic band with as many holes and the same conductivity or Seebeck coefficient.", "The values without an axis are for grains of all orientations side by side. In so low a symmetry the axes are the conductivity's principal ones, which are found anew at each doping and temperature.", "While one sign of carrier conducts, the coefficient depends on how the relaxation time changes with energy, and not on its length. The second set of values has scattering in proportion to the density of states, which in doped crystals missed measurements by more, nearly always falling short, and sometimes had the wrong sign.", "Doping only moves the Fermi level in the static crystal's bands, which is crude at 10²¹ per cm³. Phonon drag and polarons are left out, and whether the crystal can be so doped or so heated isn't calculated.", "The remaining notes are on the crystal's structure and ground state.", "The gap in r²SCAN is typically 20 to 30% too narrow, by our tests."], "caution": "Some of these results are doubtful; see the notes after them.", "values": {"net_doping_per_cm3": [1e+18, 1e+19, 1e+20, 1e+21], "seebeck_coefficient_microvolt_per_K": {"300 K": [695, 497, 300, 116], "600 K": [776, 578, 380, 188], "900 K": [831, 633, 435, 240]}, "seebeck_coefficient_with_scattering_by_density_of_states_microvolt_per_K": {"300 K": [651, 452, 255, 63], "600 K": [723, 525, 327, 131], "900 K": [776, 578, 379, 183]}, "seebeck_coefficient_by_axis_microvolt_per_K": {"best conducting": {"300 K": [692, 494, 296, 109], "600 K": [764, 566, 368, 173], "900 K": [811, 613, 415, 219]}, "second": {"300 K": [691, 493, 295, 108], "600 K": [778, 579, 382, 193], "900 K": [846, 647, 450, 258]}, "third": {"300 K": [721, 523, 328, 160], "600 K": [819, 621, 423, 231], "900 K": [863, 665, 467, 271]}}, "conductivity_over_relaxation_time_1e18_per_ohm_m_s": {"300 K": [0.0087, 0.087, 0.86, 7.3], "600 K": [0.0054, 0.054, 0.53, 4.6], "900 K": [0.0035, 0.035, 0.35, 3.2]}, "conductivity_over_relaxation_time_by_axis_1e18_per_ohm_m_s": {"best conducting": {"300 K": [0.016, 0.16, 1.6, 13], "600 K": [0.0092, 0.092, 0.9, 7.7], "900 K": [0.0056, 0.056, 0.55, 4.9]}, "second": {"300 K": [0.0073, 0.073, 0.72, 5.9], "600 K": [0.0043, 0.043, 0.43, 3.7], "900 K": [0.003, 0.03, 0.29, 2.7]}, "third": {"300 K": [0.0031, 0.031, 0.31, 3.0], "600 K": [0.0026, 0.026, 0.26, 2.5], "900 K": [0.002, 0.02, 0.2, 1.9]}}, "fermi_level_below_the_valence_band_top_eV": {"300 K": [-0.15, -0.09, -0.03, 0.05], "600 K": [-0.37, -0.25, -0.13, 0.0], "900 K": [-0.61, -0.43, -0.25, -0.07]}, "conductivity_mass_in_electron_masses": {"300 K": [3.2, 3.2, 3.3, 3.9], "600 K": [5.2, 5.3, 5.3, 6.1], "900 K": [8.0, 8.0, 8.1, 8.8]}, "seebeck_mass_in_electron_masses": {"300 K": [4.8, 4.8, 4.7, 4.3], "600 K": [4.5, 4.5, 4.5, 4.3], "900 K": [4.5, 4.6, 4.5, 4.5]}, "highest_power_factor_over_relaxation_time_1e10_W_per_m_K2_s": {"300 K": 11, "600 K": 16, "900 K": 18}, "doping_at_that_power_factor_per_cm3": {"300 K": 5e+20, "600 K": 1e+21, "900 K": 1e+21}, "seebeck_coefficient_at_that_power_factor_microvolt_per_K": {"300 K": 173, "600 K": 188, "900 K": 240}, "gap_of_these_bands_eV": 4.85}, "structure": {"cell": {"a": 11.859, "b": 6.515, "c": 5.451, "beta": 110.71}, "sites": [["Sr", "4i", 0.2798, 0, 0.8409], ["Hf", "2a", 0, 0, 0], ["Hf", "4h", 0, 0.2629, 0.5], ["O", "4i", 0.0961, 0, 0.4071], ["O", "4i", 0.3969, 0, 0.5445], ["O", "8j", 0.1027, 0.2169, 0.8912]], "relaxed_in": "r²SCAN", "starting_structure": "a calculated one from the Alexandria database"}, "ground_state": {"method": "r²SCAN", "program": "dft", "energy_above_hull_meV_per_atom": 69, "magnetic_order": "none"}, "notes_on_the_results": {"notes": ["The bands have a gap of 4.85 eV, against a gap of 4.85 eV without spin–orbit coupling.", "Within 0.3 eV of their top, the valence bands have maxima at a point near k = (0.01, 0.49, −0.49) (2 valleys), at a point near k = (0.01, 0.65, 0) (2 valleys, 0.06 eV lower), at a point near k = (0.39, 0, −0.36) (2 valleys, 0.12 eV lower), at a point near k = (0.99, 0.32, −0.5) (2 valleys, 0.19 eV lower) and further off at other points. Here k is in the reciprocal axes of the conventional cell. Valleys with a barrier of under 15 meV between them count as one.", "The highest power factor is sought among the dopings of 10¹⁷ to 10²¹ per cm³ that give the coefficient the carriers' own sign, and leave the Fermi level within 0.5 eV of the gap. At 600 and 900 K it is still rising at one of those limits."], "on_the_method": {"known_error": "In our only tests with gaps over 1 eV in r²SCAN, on three oxides and TiCoSb, whose gaps reach 2.2 eV, it fell short of all 14 measured coefficients, typically by a third."}}, "run_times": {"this_property": ["r²SCAN+SOC single point with band energies, 3 runs (13 atoms, 48 k-points): from 15 s (bands at 15 k-points) to 55 s (bands at 235 k-points) on 16 vCPUs (AMD EPYC), summing to 91 s.", "BoltzTraP2, band interpolation and Boltzmann transport (13 atoms, 14 bands, 277 irreducible k-points): 10 s on 4 vCPUs (AMD EPYC).", "BoltzTraP2, band interpolation and search for valleys (13 atoms, 14 bands, 277 irreducible k-points): 5 s on 4 vCPUs (AMD EPYC).", "Together these used 25 vCPU-minutes."]}}